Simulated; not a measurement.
{"formula": "Ca2InSn", "space_group": "P2_1/m", "property": "plasma frequency and Fermi velocity", "method": {"name": "r²SCAN", "program": "The DFT code and BoltzTraP2 26.3.1", "known_error": "In our tests on 28 metals, its plasma frequencies missed the measured ones by 13% in the median and were mostly too high, most of all in the magnets Fe and FeSn, at 1.7 and 2.6 times the measured."}, "notes": ["BoltzTraP2 interpolated the bands from 248 irreducible k-points. The sums over the Fermi surface are at 300 K, without spin–orbit coupling. The plasma frequency is Drude's, unscreened. All electrons are taken to have one mean free path λ, which isn't calculated. Correlations that make electrons heavier are left out."], "structure": {"cell": {"a": 6.269, "b": 4.533, "c": 9.1, "beta": 107.78}, "sites": [["Ca", "2e", 0.201, 0.25, 0.4284], ["Ca", "2e", 0.7116, 0.25, 0.9332], ["In", "2e", 0.6239, 0.25, 0.29], ["Sn", "2e", 0.1375, 0.25, 0.7887]], "relaxed_in": "r²SCAN", "starting_structure": "a calculated one from the Alexandria database"}, "values": {"plasma_frequency_eV": 2.52, "rms_fermi_velocity_1e5_m_per_s": 4.45, "resistivity_times_mean_free_path_1e-16_ohm_m2": 37.7, "lowest_plasma_frequency_eV": 1.28, "highest_plasma_frequency_eV": 3.45, "resistivity_times_mean_free_path_along_best_axis_1e-16_ohm_m2": 22.1, "resistivity_times_mean_free_path_along_worst_axis_1e-16_ohm_m2": 101}, "ground_state": {"method": "r²SCAN", "program": "dft", "energy_above_hull_meV_per_atom": 18, "magnetic_order": "none"}, "notes_on_the_results": {"notes": ["The plasma frequency is 3.45 eV at 18° from the normal to the ab plane, 2.34 along b and 1.28 at 18° from a, with a root mean square of 2.52. On their own k-mesh, these sums have 0.38 states per eV and atom at the Fermi level.", "The resistivity times λ is 22.1 × 10⁻¹⁶ Ω m² at 18° from the normal to the ab plane, 41.1 along b and 101 at 18° from a, with a harmonic mean of 37.7."]}, "run_times": {"this_property": ["r²SCAN single point with band energies, 3 runs (8 atoms, 200 k-points): from 11 s (bands at 248 k-points) to 14 s (bands at 320 k-points) on 16 vCPUs (AMD EPYC), summing to 38 s.", "BoltzTraP2, band interpolation and Boltzmann transport, 2 runs (8 atoms, 5 bands): 3 s (92 irreducible k-points) and 3 s (248 irreducible k-points) on 4 vCPUs (AMD EPYC).", "Together these used 11 vCPU-minutes."]}}